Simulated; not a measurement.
{"formula": "ZnO", "space_group": "P3m1", "property": "Pockels effect", "method": {"name": "r²SCAN perturbation theory for χ⁽²⁾, the Raman tensors, the Born charges and the vibrations at Γ, in a clamped cell at 0 K and at low optical frequency", "program": "The DFT code, with our own scripts for combining those by Veithen, Gonze and Ghosez's formula", "known_error": "In our tests on three crystals whose gaps in r²SCAN are under 1.5 eV, CdSe's r was 0.9 times the measured one, GaAs's 1.4 times, and CuCl's had the wrong sign."}, "notes": ["r is in Voigt's notation, with x along a and z along c. Symmetry gives the entries that aren't listed, and all change sign in the inverted crystal.", "Each largest value is over all polarisations of the light and directions of the field. The field's sense, which isn't given, is the one that makes r positive, and its parts' signs follow that.", "A field E changes the refractive index n by −n³rE/2.", "r²SCAN can make the gap of an oxide of Zn far too narrow and the electrons' response too large, as in our tests it made ZnO's d₃₃ three times what Zu et al. (arXiv:2304.14532) measured.", "The remaining notes are on the crystal's structure and ground state.", "The gap of an oxide of Zn, Cd, In or tetravalent Sn in r²SCAN is often half the real one."], "caution": "The crystal's structure or ground state is in some doubt; see the notes after the results.", "structure": {"cell": {"a": 3.225, "c": 13.102}, "sites": [["Zn", "1a", 0, 0, 0], ["Zn", "1a", 0, 0, 0.3995], ["Zn", "1b", "1/3", "2/3", 0.1998], ["Zn", "1b", "1/3", "2/3", 0.5996], ["Zn", "1c", "2/3", "1/3", 0.7998], ["O", "1a", 0, 0, 0.2491], ["O", "1a", 0, 0, 0.8492], ["O", "1b", "1/3", "2/3", 0.0494], ["O", "1b", "1/3", "2/3", 0.4488], ["O", "1c", "2/3", "1/3", 0.649]], "relaxed_in": "r²SCAN", "starting_structure": "a calculated one from the Open Quantum Materials Database"}, "values": {"largest_r_pm_per_V": 4.25, "largest_n3r_pm_per_V": 40.2, "largest_n3r_over_the_permittivity_along_the_field_pm_per_V": 4.27, "of_the_largest_r": {"light_polarised": "along c", "field": "along c", "electrons_part_pm_per_V": 4.81, "ions_part_pm_per_V": -0.56, "clamped_permittivity_along_the_field": 9.4, "vibrations_that_give_most": [{"frequency_cm-1": 385, "part_pm_per_V": -0.56, "kinetic_energy": "80% on O and 20% on Zn"}]}, "r_pm_per_V": {"r33": -4.25, "r13": 2.13, "r51": 1.99, "r22": 1.8}, "electrons_parts_pm_per_V": {"r33": -4.81, "r13": 2.18, "r51": 2.17, "r22": 1.93}, "ions_parts_pm_per_V": {"r33": 0.56, "r13": -0.05, "r51": -0.19, "r22": -0.13}, "refractive_indices_for_light_polarised": {"across c": 2.109, "along c": 2.114}}, "measured": ["Measured on ZnO (wurtzite, P63mc): refractive index 2 (single crystal, at 600 nm, in the basal plane).", "Measured on ZnO (zincite, P63mc): refractive index 2 (at 656.3 nm, along c).", "Measured on ZnO (P63mc): refractive index 1.9197 (single crystal, at 2000 nm, in the basal plane).", "Measured on ZnO (P63mc): refractive index 2.1231 (at 450 nm, along c, 298 K).", "Measured on ZnO (zincite, P63mc): refractive index 2.013 (at 589 nm, in the basal plane).", "Measured on ZnO (wurtzite, P63mc): refractive index 2.02 (single crystal, at 589 nm, along c, 298 K)."], "ground_state": {"method": "r²SCAN", "program": "dft", "energy_above_hull_meV_per_atom": 6, "magnetic_order": "none"}, "notes_on_the_results": {"notes": ["The electrons' response keeps r²SCAN's own gap, which is about 1.2 eV on its k-mesh, though a mesh can miss the band edges. The cell is clamped, as above its acoustic resonances, so the part that a piezoelectric strain adds is left out.", "The product n³r is largest for about the same light and field as r.", "The ratio of n³r to the clamped permittivity along the field is largest for about the same light and field as r.", "The remaining notes are on the crystal's structure and ground state.", "The crystal lies 6 meV per atom above another structure of this formula, a measured one (COD 2300450) in space group P6_3mc."]}, "run_times": {"this_property": ["r²SCAN DFPT Raman tensors and χ⁽²⁾ with their ground state (10 atoms, 98 k-points, 1,024-point k-mesh for the density and further k-points of its own for the field's response): 3.9 min on 16 vCPUs (AMD EPYC).", "r²SCAN DFPT Γ-point phonons, permittivity and Born charges with their ground state (10 atoms, 225 k-points, 441-point k-mesh for the density and further k-points of its own for the field's response): 90 s on 16 vCPUs (AMD EPYC).", "Together these used 86 vCPU-minutes."]}}